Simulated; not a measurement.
{"formula": "Ga2O3", "crystal": "α-Ga2O3", "space_group": "R-3c", "property": "how much a point defect lowers the lattice thermal conductivity", "of": {"defect": "Hf on Ga's site", "site": "12c (0, 0, 0.1448)", "charge": 1, "unpaired_electrons": 0, "guest's_distance_from_that_site_in_r²SCAN_Å": 0.02, "masses_amu": {"Hf": 178.5, "Ga": 69.7}, "1e20_per_cm3_as_percent_of_the_atoms": 0.097}, "series": ["Defects on Ga's site in α-Ga2O3, at a charge of +1, as scatterers of heat", "Hf on Ga's site in α-Ga2O3, at each charge, as a scatterer of heat", "Hf on Ga's site in different crystals, at a charge of +1, as a scatterer of heat"], "method": {"programs": "VASP 6.6.1 for the forces, phono3py 4.13 for three-phonon scattering and the Boltzmann equation, FourPhonon 1.3 for four-phonon scattering, and our own scripts for the sum over the three lowest branches, isotope scattering (by Tamura's formula), relaxations, force constants and T-matrix", "steps": ["The defect's spin and starting structure were taken from a separate search of ours in VASP, among several structures. By that search's energies in r²SCAN, set against HSE06's band edges, this is its stable charge for Fermi levels from 0 to 4.62 eV above the valence-band top, in a gap of 4.64 eV.", "It was relaxed in r²SCAN in supercells of 80 and 160 sites, and from r²SCAN's structure in HSE06 and in PBEsol in 80, each at that method's own lattice constants, in a uniform background charge. Its distances and stretching constants are given for the large supercell in r²SCAN, and for the small one in the other two.", "In each of those, force constants were calculated for the guest and its first neighbours, and for any far-moved or spin-bearing atoms and their neighbours, by moves of ±0.02 Å, with symmetry used for equivalent atoms. In r²SCAN's small supercell that was done for the nearest 11 atoms, out to about the second neighbours, and every method takes the outer ones' part from there. HSE06 and PBEsol take the change from the small supercell to the large one from r²SCAN. Further out, to about 8 Å, the change in the force constants comes from the defect's strain and the pure crystal's third-order constants.", "Each phonon's rate of scattering is the T-matrix's, which holds to all orders for one defect in an endless crystal (after Mingo and others, 2010). It's averaged over the defect's orientations, multiplied by the concentration, and added to the phonon's other rates. A rate that is given for a frequency is a weighted mean over the phonons within about 12% of it, each scaled to it as the fourth power (or within about 20% and as the square, for the pure crystal's). So near a sharp resonance it can be far from the rate at that very frequency. Mass and bonds interfere, so their separate parts don't add up to the whole. A resonance here is a frequency at which one scattering channel's phase shift rises through an odd multiple of π/2, where that channel scatters as strongly as it can. It may be sharp or very broad, and is counted only if the shift goes on by at least 0.1π before it falls back. The shifts are found with the crystal's spectrum smoothed over about 0.2% of its highest frequency, so a resonance that needs a sharper feature of that spectrum, such as a flat band's edge, isn't counted. In 200 tests on coarser grids of frequencies and wavevectors, 96% gave the same result within 3%. In the others the lowest resonance moved by up to 60%, or was found on only one grid.", "The pure crystal was relaxed in each method, at 0 K and with no thermal expansion. HSE06's was relaxed in r²SCAN with the hybrid's change in the forces and stress added, as found in a supercell of 80 atoms.", "Its harmonic force constants come from moving each atom by ±0.02 Å, in r²SCAN in a supercell of 160 atoms. HSE06's and PBEsol's are those, plus the method's own difference from r²SCAN in 80 atoms. Each supercell has one k-point, away from Γ, and a cutoff of 420 eV. The dipoles' long-range part has VASP's Born charges in PBEsol, and the electronic permittivity in r²SCAN from our DFT code. It's multiplied by 1.05 in HSE06 and 0.90 in PBEsol, as fitted to their distant force constants.", "Its third- and fourth-order constants were fitted to the forces in small, randomly shaken supercells, in r²SCAN and in PBEsol. HSE06 has no fit of its own. It takes r²SCAN's, with the third order multiplied by 0.96, the ratio of the two methods' cubic forces in one shaken supercell.", "The conductivity is the lattice's alone, with three-phonon, four-phonon and natural isotope scattering, and is a mean over directions unless one is named. Relaxation times were summed over a mesh of 2,535 wavevectors, except in the three lowest branches, which our own script summed over 6,000 distinct ones that crowd towards Γ. There the three- and four-phonon rates are interpolated, with the three-phonon ones near Γ calculated on meshes two and four times as fine. For longer waves than were calculated, both are taken to fall as the square of the frequency. What the full solution of the Boltzmann equation adds to the relaxation times' result was taken from a mesh of 441 wavevectors, and the tunnelling between branches was added."], "known_error": "This method missed our pass mark against measurements at 300 K. For 11 impurities that give few free carriers, r²SCAN's added thermal resistivity is typically off by a factor of 1.6, either way, where the mark was 1.5. The worst three are off by 2.5 to 3, and the conductivity itself typically by 22%. Of 21 pairs of their samples that differ clearly, 15 are in the right order. A twelfth impurity gave no result. No oxide is in that check. It's much worse for dopants that give free carriers. For five in Si, 3C-SiC and GaN, the measured added resistivity is typically four times r²SCAN's, and can be far more, probably because the carriers' own scattering is left out. So these values aren't those of a crystal with that many free carriers. The change in the force constants is cut off beyond the nearest atoms, in every method alike. Against r²SCAN's own forces for a frozen sound wave, on ten dopants, that put the bonds' part of the scattering off by about 10% in the middle of the acoustic band, and by a typical factor of 1.5 (2.7 at worst) at the lowest frequencies tested, either way. Against published calculations of 12 defects, r²SCAN's added resistivity is within 40% for nine. For three shallow dopants it's about two to four times smaller than theirs, which we haven't explained."}, "results": {"r²SCAN": {"mean_conductivity_at_300_K_without_free_carriers_W_per_m_K": {"pure": 16.2, "1e17 per cm³": 16.2, "1e18 per cm³": 16.1, "1e19 per cm³": 15.8, "1e20 per cm³": 13.8, "1e21 per cm³": 8.69}, "defects_per_cm3_that_lower_it_by": {"a tenth": 5.6e+19, "half": "over 1e21"}, "with_1e20_defects_per_cm3": {"fall_at_300_K_percent": 15, "added_thermal_resistivity_at_300_K_m_K_per_kW": 11, "conductivity_at_300_K_with_part_of_the_scattering_W_per_m_K": {"the change of mass alone": 14.1, "the change of the bonds alone": 15.5}, "other_conductivities_W_per_m_K": {"across c, at 300 K": {"pure": 16.4, "with_defects": 14.0}, "along c, at 300 K": {"pure": 15.7, "with_defects": 13.2}, "at 200 K": {"pure": 28.0, "with_defects": 21.6}, "at 400 K": {"pure": 11.6, "with_defects": 10.3}, "at 600 K": {"pure": 7.45, "with_defects": 6.94}, "with boundaries that limit free paths to 20 nm, at 300 K": {"pure": 5.98, "with_defects": 5.39}, "with boundaries that limit free paths to 100 nm, at 300 K": {"pure": 9.24, "with_defects": 7.88}, "with boundaries that limit free paths to 1000 nm, at 300 K": {"pure": 13.1, "with_defects": 10.9}}, "below_which_half_of_the_heat_is_carried_by_relaxation_times_at_300_K": {"frequency_THz": {"pure": 2.6}, "free_path_nm": {"pure": 65}}, "mean_scattering_rates_of_phonons_at_300_K_per_ns": {"1.5 THz": {"by_the_defects": 1.2, "by_their_mass_alone": 0.83, "by_their_bonds_alone": 0.31, "in_the_pure_crystal": 40}, "2 THz": {"by_the_defects": 5.8, "by_their_mass_alone": 3.9, "by_their_bonds_alone": 1.1, "in_the_pure_crystal": 70}, "3 THz": {"by_the_defects": 150, "by_their_mass_alone": 85, "by_their_bonds_alone": 9.7, "in_the_pure_crystal": 180}, "4 THz": {"by_the_defects": 82, "by_their_mass_alone": 64, "by_their_bonds_alone": 45, "in_the_pure_crystal": 370}, "6 THz": {"by_the_defects": 57, "by_their_mass_alone": 42, "by_their_bonds_alone": 24, "in_the_pure_crystal": 420}, "8 THz": {"by_the_defects": 99, "by_their_mass_alone": 40, "by_their_bonds_alone": 74, "in_the_pure_crystal": 850}}}, "lowest_resonance": {"frequency_THz": 3.2}, "the_guest's_neighbours": [{"to": "3 O", "distance_Å": 2.0, "stretching_constant_eV_per_Å2": 12.4}, {"to": "3 O", "distance_Å": 2.13, "stretching_constant_eV_per_Å2": 5.0}], "Ga's_neighbours_in_the_pure_crystal": [{"to": "3 O", "distance_Å": 1.93, "stretching_constant_eV_per_Å2": 6.8}, {"to": "3 O", "distance_Å": 2.07, "stretching_constant_eV_per_Å2": 1.5}], "principal_stiffnesses_against_moving_that_atom_alone_eV_per_Å2": {"Hf": [24.4, 29.0, 29.0], "Ga in the pure crystal": [15.2, 19.5, 19.5]}}, "HSE06": {"mean_conductivity_at_300_K_without_free_carriers_W_per_m_K": {"pure": 14.6, "1e17 per cm³": 14.6, "1e18 per cm³": 14.5, "1e19 per cm³": 14.3, "1e20 per cm³": 12.6, "1e21 per cm³": 8.19}, "defects_per_cm3_that_lower_it_by": {"a tenth": 6.7e+19, "half": "over 1e21"}, "with_1e20_defects_per_cm3": {"fall_at_300_K_percent": 13, "added_thermal_resistivity_at_300_K_m_K_per_kW": 11, "conductivity_at_300_K_with_part_of_the_scattering_W_per_m_K": {"the change of mass alone": 12.8, "the change of the bonds alone": 14.0}, "other_conductivities_W_per_m_K": {"across c, at 300 K": {"pure": 14.7, "with_defects": 12.8}, "along c, at 300 K": {"pure": 14.4, "with_defects": 12.3}, "at 200 K": {"pure": 24.8, "with_defects": 19.7}, "at 400 K": {"pure": 10.4, "with_defects": 9.44}, "at 600 K": {"pure": 6.83, "with_defects": 6.42}, "with boundaries that limit free paths to 20 nm, at 300 K": {"pure": 5.68, "with_defects": 5.18}, "with boundaries that limit free paths to 100 nm, at 300 K": {"pure": 8.57, "with_defects": 7.45}, "with boundaries that limit free paths to 1000 nm, at 300 K": {"pure": 11.9, "with_defects": 10.2}}, "below_which_half_of_the_heat_is_carried_by_relaxation_times_at_300_K": {"frequency_THz": {"pure": 2.6}, "free_path_nm": {"pure": 58}}, "mean_scattering_rates_of_phonons_at_300_K_per_ns": {"1.5 THz": {"by_the_defects": 1.2, "by_their_mass_alone": 0.87, "by_their_bonds_alone": 0.37, "in_the_pure_crystal": 47}, "2 THz": {"by_the_defects": 5.8, "by_their_mass_alone": 4.3, "by_their_bonds_alone": 1.3, "in_the_pure_crystal": 82}, "3 THz": {"by_the_defects": 140, "by_their_mass_alone": 93, "by_their_bonds_alone": 11, "in_the_pure_crystal": 220}, "4 THz": {"by_the_defects": 81, "by_their_mass_alone": 60, "by_their_bonds_alone": 43, "in_the_pure_crystal": 420}, "6 THz": {"by_the_defects": 57, "by_their_mass_alone": 42, "by_their_bonds_alone": 24, "in_the_pure_crystal": 470}, "8 THz": {"by_the_defects": 100, "by_their_mass_alone": 38, "by_their_bonds_alone": 82, "in_the_pure_crystal": 980}}}, "lowest_resonance": {"frequency_THz": 3.2}, "the_guest's_neighbours": [{"to": "3 O", "distance_Å": 1.99, "stretching_constant_eV_per_Å2": 12.2}, {"to": "3 O", "distance_Å": 2.12, "stretching_constant_eV_per_Å2": 5.0}], "Ga's_neighbours_in_the_pure_crystal": [{"to": "3 O", "distance_Å": 1.92, "stretching_constant_eV_per_Å2": 6.3}, {"to": "3 O", "distance_Å": 2.08, "stretching_constant_eV_per_Å2": 1.1}], "principal_stiffnesses_against_moving_that_atom_alone_eV_per_Å2": {"Hf": [25.1, 29.5, 29.5], "Ga in the pure crystal": [14.7, 19.1, 19.1]}}, "PBEsol": {"mean_conductivity_at_300_K_without_free_carriers_W_per_m_K": {"pure": 15.1, "1e17 per cm³": 15.1, "1e18 per cm³": 15.1, "1e19 per cm³": 14.7, "1e20 per cm³": 12.8, "1e21 per cm³": 8.11}, "defects_per_cm3_that_lower_it_by": {"a tenth": 5.6e+19, "half": "over 1e21"}, "with_1e20_defects_per_cm3": {"fall_at_300_K_percent": 15, "added_thermal_resistivity_at_300_K_m_K_per_kW": 12, "conductivity_at_300_K_with_part_of_the_scattering_W_per_m_K": {"the change of mass alone": 13.2, "the change of the bonds alone": 14.4}, "other_conductivities_W_per_m_K": {"across c, at 300 K": {"pure": 15.4, "with_defects": 13.2}, "along c, at 300 K": {"pure": 14.4, "with_defects": 12.1}, "at 200 K": {"pure": 26.0, "with_defects": 20.1}, "at 400 K": {"pure": 10.8, "with_defects": 9.58}, "at 600 K": {"pure": 6.99, "with_defects": 6.5}, "with boundaries that limit free paths to 20 nm, at 300 K": {"pure": 5.72, "with_defects": 5.16}, "with boundaries that limit free paths to 100 nm, at 300 K": {"pure": 8.75, "with_defects": 7.47}, "with boundaries that limit free paths to 1000 nm, at 300 K": {"pure": 12.3, "with_defects": 10.3}}, "below_which_half_of_the_heat_is_carried_by_relaxation_times_at_300_K": {"frequency_THz": {"pure": 2.5}, "free_path_nm": {"pure": 62}}, "mean_scattering_rates_of_phonons_at_300_K_per_ns": {"1.5 THz": {"by_the_defects": 1.5, "by_their_mass_alone": 1.0, "by_their_bonds_alone": 0.38, "in_the_pure_crystal": 43}, "2 THz": {"by_the_defects": 8.0, "by_their_mass_alone": 5.1, "by_their_bonds_alone": 1.4, "in_the_pure_crystal": 75}, "3 THz": {"by_the_defects": 160, "by_their_mass_alone": 100, "by_their_bonds_alone": 15, "in_the_pure_crystal": 200}, "4 THz": {"by_the_defects": 68, "by_their_mass_alone": 50, "by_their_bonds_alone": 48, "in_the_pure_crystal": 380}, "6 THz": {"by_the_defects": 58, "by_their_mass_alone": 42, "by_their_bonds_alone": 25, "in_the_pure_crystal": 420}, "8 THz": {"by_the_defects": 110, "by_their_mass_alone": 34, "by_their_bonds_alone": 94, "in_the_pure_crystal": 940}}}, "lowest_resonance": {"frequency_THz": 3.0}, "the_guest's_neighbours": [{"to": "3 O", "distance_Å": 2.0, "stretching_constant_eV_per_Å2": 12.0}, {"to": "3 O", "distance_Å": 2.13, "stretching_constant_eV_per_Å2": 4.9}], "Ga's_neighbours_in_the_pure_crystal": [{"to": "3 O", "distance_Å": 1.93, "stretching_constant_eV_per_Å2": 6.1}, {"to": "3 O", "distance_Å": 2.08, "stretching_constant_eV_per_Å2": 1.3}], "principal_stiffnesses_against_moving_that_atom_alone_eV_per_Å2": {"Hf": [23.2, 27.7, 27.7], "Ga in the pure crystal": [13.8, 18.0, 18.0]}}}, "agreement": "At 300 K, 1e20 of these defects per cm³ lower the mean conductivity by 15% in r²SCAN, 13% in HSE06 and 15% in PBEsol. So the methods agree closely on the added resistivity, whose largest value is 1.11 times the smallest. Beside that of the Ga that it replaces, the guest's mean stiffness is 53% higher in r²SCAN, 59% higher in HSE06 and 58% higher in PBEsol. In every method the change of mass alone scatters more than that of the bonds. The lowest resonance is at 3.2 THz in r²SCAN, 3.2 THz in HSE06 and 3.0 THz in PBEsol.", "structure": {"host": {"cell_in_Å": {"r²SCAN": {"a": 4.996, "c": 13.465}, "HSE06": {"a": 4.986, "c": 13.454}, "PBEsol": {"a": 5.004, "c": 13.452}}, "sites_in_r²SCAN": [["Ga", "12c", 0.0, 0.0, 0.1448], ["O", "18e", 0.3033, 0.0, 0.25]], "starting_structure": "a measured one from the Crystallography Open Database"}, "the_guest's_place_in_r²SCAN_as_fractions_of_the_cell": [0.0, 0.0, 0.143], "nearby_atoms_in_r²SCAN_in_Å_from_the_guest_with_x_along_a_and_y_in_the_plane_of_a_and_b": [["Hf", 0.0, 0.0, 0.0], ["O", 1.0, 1.51, -0.84], ["O", -1.81, 0.11, -0.84], ["O", 0.81, -1.62, -0.84], ["O", 1.54, 0.03, 1.46], ["O", -0.8, 1.32, 1.46], ["O", -0.75, -1.35, 1.46], ["Ga", 0.0, 0.0, 2.95], ["Ga", -2.57, 1.48, 0.62], ["Ga", 0.0, -2.96, 0.62], ["Ga", 2.57, 1.48, 0.62]]}, "notes": {"on all the methods": ["These values are for this defect alone, spread at random, with no clusters or precipitates. The higher concentrations may be far more than the crystal can dissolve.", "A charged defect comes with free carriers or with other defects that balance its charge, and their own scattering is left out, as is any heat that carriers conduct. For a shallow dopant, the free carriers can scatter more than the dopant does.", "The charge's pull on the ions is included only within the supercell. In 16 tests in r²SCAN, carrying it on to 11 Å by Coulomb's law typically raised the added resistivity by about 10% (from −4 to +21%), so it's probably a little low here, unless other charges screen that pull. The rates at the lowest frequencies typically rose by half, and at most nearly threefold, while some others fell. In 56 more tests it moved the lowest resonance by over 10% in about a tenth, and at most by a factor of two.", "Spin–orbit coupling is left out.", "In r²SCAN, the added resistivity at 1e20 per cm³ changes by 1.2% without the finest mesh of wavevectors, by relaxation times, and by 1.3% if the second neighbours' own force constants come from the strain alone.", "One of the pure crystal's shear moduli can be found from its long waves in two ways, which elasticity requires to agree. As speeds of sound, they differ by 13% in r²SCAN, probably from errors in the supercell's most distant force constants. ", "The pure crystal's own force constants and scattering rates were calculated once beforehand, in 842 core-hours, which the runs below leave out.", "VASP prints its BRMIX warning once in a charged cell's first, rough run, since that starts from neutral atoms' density. That one is harmless."]}, "run_times": ["r²SCAN relaxation in VASP (80 atoms): 841 s on 16 vCPUs (AMD EPYC).", "r²SCAN force constants in VASP, 2 runs (80 atoms): 749 to 2,639 s each on 16 vCPUs (AMD EPYC).", "the change in the force constants, and the supercell's stability, 4 runs: 1 to 2 s each on 4 vCPUs (AMD EPYC).", "r²SCAN relaxation in VASP (160 atoms): 1,140 s on 32 vCPUs (AMD EPYC).", "r²SCAN force constants in VASP, 3 runs (160 atoms): 1,680 to 2,557 s each on 32 vCPUs (AMD EPYC, Intel Xeon).", "the T-matrix, and the Boltzmann equation in phono3py, 3 runs: 223 to 284 s each on 16 vCPUs (AMD EPYC, Intel Xeon).", "the scattering's phase shifts, for any resonances, 3 runs: 51 to 70 s each on 16 vCPUs (AMD EPYC, Intel Xeon).", "HSE06 relaxation in VASP (80 atoms): 1,338 s on 32 vCPUs (AMD EPYC).", "HSE06 force constants in VASP, 3 runs (80 atoms): 2,268 to 2,672 s each on 32 vCPUs (AMD EPYC, Intel Xeon).", "PBEsol relaxation in VASP (80 atoms): 228 s on 16 vCPUs (AMD EPYC).", "PBEsol force constants in VASP (80 atoms): 1,673 s on 16 vCPUs (AMD EPYC)."]}